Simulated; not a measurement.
{"material": "P6/mmm VB₂(10-11) on P6₃/mmc AlTi₄N₃(0001)", "family": "joints between two conductors", "design": {"substrate": "AlTi4N3", "film": "VB2", "fit": 1}, "method": "One abrupt interface between two stoichiometric slabs in vacuum, at 0 K, with the film strained to the substrate. Indices are on the axes of each space group's standard setting. Each crystal was relaxed beforehand in r²SCAN+rVV10 in VASP. The learned potential PET-MAD ranked its faces and endings, and with D3 chose the arrangement, and but for magnetic metals and some other magnets set the film's thinning and inner displacements and each slab's far face, which DFT holds as they are. r²SCAN+rVV10 in our DFT code (PAW, 480 eV, dipole correction) relaxed up to 6 Å on each side of the interface, and the same atoms of each slab alone, for up to three pairs of endings. The values are those of the pair with the highest work of separation less the cost of its two cuts, which is the potential's less what the bare slabs gain in DFT.", "check_against_measurements": {"summary": "The works were compared with published values for 30 pairs. The 6 pairs of solid elements, whose values rest on estimated surface energies, were 0.27 J/m² off (root mean square), but the 24 of a metal on a carbide, nitride or boride, mostly measured as liquid drops and then raised by 28% (the median by which the solid metals' calculated surface energies exceed their liquids' measured surface tensions), were 1.3 J/m² too high on average, and their differences hardly beat predicting none (1.15 against 1.26 J/m²). The work functions of 41 faces, nearly all of elements, were 0.31 eV off, and 0.11 eV too low on average. Works between other compounds, and the distance, are unchecked. About a fifth of the library was added after this comparison: most of its magnets, ordered alloys and semimetals, every crystal of over 24 atoms, and those with Pr, Nd or a noble gas.", "properties": {"work of separation": {"bar": "missed, with an error in a change of 1.18 J/m², against a bar of 0.45 and 1.44 for predicting no change", "least_change_taken_as_resolved": "1.45 J/m²"}, "contact potential": {"bar": "missed, with an error in a change of 0.41 eV, against a bar of 0.30 and 0.82 for predicting no change", "least_change_taken_as_resolved": "0.45 eV"}}}, "warnings": ["Nothing tests how far the two crystals would react in time, or whether this interface could be grown. Other faces, endings or oxygen contents can give very different values."], "substrate": {"formula": "AlTi4N3", "space_group": "P6_3/mmc", "lattice_lengths_A": [2.978, 2.978, 23.392], "face": "(0001)", "cells_in_the_ending": 1, "outer_planes_before_relaxing": "Ti, N at 1.2 Å, Ti at 2.4 Å", "on_the_relaxed_bare_face": "each element's outermost atom lies at a depth of 0.0 Å for Ti, 1.1 Å for N and 9.4 Å for Al", "bare_work_function_eV": 4.89}, "film": {"formula": "VB2", "space_group": "P6/mmm", "lattice_lengths_A": [2.986, 2.986, 3.008], "face": "(10-11)", "cells_in_the_ending": 1, "outer_planes_before_relaxing": "B, V at 0.3 Å, B at 0.7 Å, B at 2.0 Å", "on_the_relaxed_bare_face": "each element's outermost atom lies at a depth of 0.0 Å for B and 0.4 Å for V", "note": "The lattice lengths are the unstrained crystal's, and the bare levels the strained film's.", "bare_work_function_eV": 4.73}, "fit": "4 cells of VB₂(10-11) on 6 of AlTi₄N₃(0001), with [1-210] along [11-20], in 46.1 Å² and 120 atoms; the film is strained by −0.2% and −2.5% in the plane and +0.7% along its normal", "values": {"work_of_separation_J_per_m2": 4.85, "shortest_distance_across_A": 2.14, "contact_potential_eV": -0.16}, "standard_errors": {}, "definitions": {"work_of_separation_J_per_m2": "The energy to part the interface into two relaxed slabs, with the film still strained.", "shortest_distance_across_A": "The shortest distance between an atom of the substrate and one of the film.", "contact_potential_eV": "The film's work function less the substrate's, on the bare faces that join."}, "search": ["the learned potential PET-MAD, with D3's dispersion, relaxed 32 placings of 2 pairs of endings, and has a work of separation of 5.75 J/m² for this one", "AlTi₄N₃ ends, before relaxing and in one cell of its face, in Ti, N at 1.2 Å, Ti at 2.4 Å", "VB₂ ends, before relaxing and in one cell of its face, in B, V at 0.3 Å, B at 0.7 Å, B at 2.0 Å"], "other_endings": [], "bonding": "shortest distance across 2.14 Å (B–Ti, the film's atom first); contacts within 1.17 times their covalent radii and 0.7 Å of both atoms' shortest: B–Ti 30.4 per nm² at 2.14–2.77 Å, V–Ti 15.2 per nm² at 2.52–2.98 Å", "structure": {"cell_A": [[2.978, 0.0, 0.0], [0.0, 15.477, 0.0], [0.0, 0.0, 35.84]], "symbols": "Al Ti N Ti N Ti N Ti Al Ti N Ti N Ti N Ti Al Ti N Ti N Ti N Ti Al Ti N Ti N Ti N Ti Al Ti N Ti N Ti N Ti Al Ti N Ti N Ti N Ti B V B B V B B V B B V B B V B B V B B V B B V B B V B B V B B V B B V B B V B B V B B V B B V B B V B B V B B V B B V B B V B B V B B V B B V B", "substrate_atoms": 48, "positions_from_the_learned_potential_A": [[1.49, 0.86, 7.02], [2.97, 15.48, 9.24], [2.97, 1.72, 10.4], [1.48, 0.86, 11.59], [2.98, 15.46, 12.83], [2.97, 1.73, 14.02], [1.48, 0.89, 15.21], [2.97, 0.11, 16.38], [2.97, 3.43, 7.02], [1.48, 2.58, 9.24], [1.49, 4.3, 10.4], [2.97, 3.44, 11.59], [1.49, 2.57, 12.8], [1.48, 4.29, 14.0], [2.97, 3.45, 15.19], [1.48, 2.6, 16.4], [1.49, 6.01, 7.02], [2.97, 5.16, 9.24], [2.97, 6.88, 10.4], [1.48, 6.02, 11.59], [2.98, 5.16, 12.8], [2.97, 6.88, 14.03], [1.48, 5.97, 15.19], [2.97, 5.16, 16.33], [2.97, 8.59, 7.02], [1.48, 7.74, 9.24], [1.49, 9.46, 10.4], [2.97, 8.6, 11.59], [1.49, 7.76, 12.83], [1.48, 9.47, 14.14], [2.97, 8.57, 15.31], [1.48, 7.59, 16.4], [1.49, 11.17, 7.02], [2.97, 10.32, 9.24], [2.97, 12.04, 10.4], [1.48, 11.18, 11.59], [2.98, 10.32, 12.87], [2.97, 12.03, 14.17], [1.49, 11.18, 15.4], [2.97, 10.24, 16.59], [2.97, 13.75, 7.02], [1.48, 12.9, 9.24], [1.49, 14.62, 10.4], [2.97, 13.76, 11.59], [1.49, 12.88, 12.87], [1.48, 14.6, 14.09], [2.97, 13.77, 15.32], [1.48, 12.97, 16.63], [2.98, 5.55, 28.82], [2.98, 7.83, 28.38], [1.49, 6.17, 28.39], [1.49, 7.2, 26.88], [2.98, 5.54, 26.5], [2.98, 7.75, 26.21], [1.49, 4.97, 24.89], [1.49, 7.18, 24.57], [2.98, 5.52, 24.24], [2.98, 6.61, 22.93], [1.49, 4.96, 22.6], [1.49, 7.14, 22.26], [2.98, 4.38, 20.91], [2.98, 6.6, 20.59], [1.49, 4.94, 20.21], [1.49, 5.95, 18.51], [2.98, 4.17, 18.73], [2.98, 6.69, 18.11], [1.49, 9.42, 28.82], [1.49, 11.7, 28.38], [2.98, 10.04, 28.39], [2.98, 11.07, 26.88], [1.49, 9.41, 26.5], [1.49, 11.62, 26.21], [2.98, 8.84, 24.89], [2.98, 11.05, 24.57], [1.49, 9.38, 24.24], [1.49, 10.48, 22.93], [2.98, 8.82, 22.62], [2.98, 11.03, 22.31], [1.49, 8.25, 20.97], [1.49, 10.48, 20.69], [2.98, 8.82, 20.34], [2.98, 9.93, 18.98], [1.49, 8.31, 18.82], [1.49, 10.53, 18.37], [2.98, 13.29, 28.82], [2.98, 0.09, 28.38], [1.49, 13.91, 28.39], [1.49, 14.93, 26.88], [2.98, 13.28, 26.5], [2.98, 0.01, 26.21], [1.49, 12.71, 24.89], [1.49, 14.92, 24.57], [2.98, 13.25, 24.24], [2.98, 14.35, 22.93], [1.49, 12.7, 22.64], [1.49, 14.9, 22.29], [2.98, 12.14, 21.03], [2.98, 14.34, 20.67], [1.49, 12.69, 20.37], [1.49, 13.71, 18.97], [2.98, 12.09, 18.88], [2.97, 14.21, 18.26], [1.49, 1.68, 28.82], [1.49, 3.96, 28.38], [2.98, 2.3, 28.39], [2.98, 3.33, 26.88], [1.49, 1.67, 26.5], [1.49, 3.88, 26.21], [2.98, 1.1, 24.89], [2.98, 3.31, 24.57], [1.49, 1.65, 24.24], [1.49, 2.74, 22.93], [2.98, 1.08, 22.61], [2.98, 3.3, 22.27], [1.49, 0.53, 20.96], [1.49, 2.71, 20.74], [2.98, 1.07, 20.3], [2.98, 1.95, 18.0], [1.49, 0.44, 18.76], [1.49, 2.59, 18.59]], "relaxed_positions_A": [[1.49, 0.86, 7.02], [2.97, 15.48, 9.24], [2.97, 1.72, 10.4], [1.48, 0.86, 11.59], [2.97, 15.47, 12.83], [2.97, 1.72, 14.07], [1.48, 0.89, 15.24], [2.97, 0.06, 16.36], [2.97, 3.43, 7.02], [1.48, 2.58, 9.24], [1.49, 4.3, 10.4], [2.97, 3.44, 11.59], [1.48, 2.58, 12.82], [1.48, 4.29, 14.07], [2.97, 3.44, 15.25], [1.48, 2.61, 16.44], [1.49, 6.01, 7.02], [2.97, 5.16, 9.24], [2.97, 6.88, 10.4], [1.48, 6.02, 11.59], [2.97, 5.16, 12.82], [2.97, 6.88, 14.06], [1.48, 5.98, 15.24], [2.97, 5.18, 16.36], [2.97, 8.59, 7.02], [1.48, 7.74, 9.24], [1.49, 9.46, 10.4], [2.97, 8.6, 11.59], [1.48, 7.76, 12.83], [1.48, 9.46, 14.14], [2.97, 8.59, 15.32], [1.48, 7.63, 16.42], [1.49, 11.17, 7.02], [2.97, 10.32, 9.24], [2.97, 12.04, 10.4], [1.48, 11.18, 11.59], [2.97, 10.33, 12.87], [2.97, 12.05, 14.18], [1.48, 11.19, 15.38], [2.97, 10.27, 16.58], [2.97, 13.75, 7.02], [1.48, 12.9, 9.24], [1.49, 14.62, 10.4], [2.97, 13.76, 11.59], [1.48, 12.88, 12.86], [1.48, 14.6, 14.1], [2.97, 13.76, 15.33], [1.48, 12.95, 16.62], [2.97, 5.6, 28.85], [2.97, 7.88, 28.42], [1.48, 6.22, 28.42], [1.48, 7.24, 26.91], [2.97, 5.59, 26.54], [2.97, 7.8, 26.25], [1.48, 5.02, 24.93], [1.48, 7.22, 24.61], [2.97, 5.56, 24.28], [2.97, 6.66, 22.96], [1.48, 5.01, 22.63], [1.48, 7.2, 22.28], [2.97, 4.45, 20.96], [2.97, 6.67, 20.59], [1.48, 5.02, 20.27], [1.48, 6.07, 18.72], [2.97, 4.33, 18.79], [2.97, 6.72, 18.17], [1.48, 9.47, 28.85], [1.48, 11.75, 28.42], [2.97, 10.09, 28.42], [2.97, 11.11, 26.91], [1.48, 9.46, 26.54], [1.48, 11.67, 26.25], [2.97, 8.89, 24.93], [2.97, 11.09, 24.61], [1.48, 9.43, 24.28], [1.48, 10.53, 22.96], [2.97, 8.87, 22.65], [2.97, 11.08, 22.33], [1.48, 8.32, 20.99], [1.48, 10.54, 20.7], [2.97, 8.89, 20.35], [2.97, 9.99, 18.98], [1.48, 8.37, 18.83], [1.48, 10.59, 18.37], [2.97, 13.33, 28.85], [2.97, 0.14, 28.42], [1.48, 13.96, 28.42], [1.48, 14.98, 26.91], [2.97, 13.33, 26.54], [2.97, 0.06, 26.25], [1.48, 12.76, 24.93], [1.48, 14.96, 24.61], [2.97, 13.3, 24.28], [2.97, 14.4, 22.96], [1.48, 12.74, 22.67], [1.48, 14.96, 22.3], [2.97, 12.19, 21.05], [2.97, 14.4, 20.67], [1.48, 12.74, 20.39], [1.48, 13.76, 18.97], [2.97, 12.15, 18.9], [2.97, 14.27, 18.29], [1.48, 1.73, 28.85], [1.48, 4.01, 28.42], [2.97, 2.35, 28.42], [2.97, 3.37, 26.91], [1.48, 1.72, 26.54], [1.48, 3.93, 26.25], [2.97, 1.15, 24.93], [2.97, 3.36, 24.61], [1.48, 1.69, 24.28], [1.48, 2.79, 22.96], [2.97, 1.14, 22.64], [2.97, 3.35, 22.29], [1.48, 0.58, 20.97], [1.48, 2.78, 20.72], [2.97, 1.12, 20.28], [2.97, 2.08, 18.64], [1.48, 0.48, 18.77], [1.48, 2.78, 18.58]], "largest_force_eV_per_A": 0.066}, "run_times": ["structure search with the learned potential PET-MAD and D3 (120 atoms): 197 s on 16 vCPUs (AMD EPYC).", "r²SCAN+rVV10 relaxation of a slab in our DFT code, 3 runs (48 to 120 atoms): 60 to 434 s each on 16 vCPUs (AMD EPYC, Intel Xeon).", "r²SCAN+rVV10 single point of a slab in our DFT code, 3 runs (48 to 120 atoms): 24 to 126 s each on 16 vCPUs (AMD EPYC, Intel Xeon)."]}